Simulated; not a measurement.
{"formula": "La2Ni7Ga12", "space_group": "P-6", "property": "electric field gradients and quadrupole couplings", "method": {"name": "r²SCAN", "program": "our DFT code", "known_error": "In our tests on 74 crystals, 83 quadrupole couplings of various elements lay typically 10% from the measured ones, and within 25% four times in five, though small ones can be far off."}, "notes": ["The gradients are for atoms at rest. Vzz is the tensor's principal value of largest size. A coupling is the size of eQVzz/h, for the isotope's tabulated quadrupole moment Q (Stone, IAEA, INDC(NDS)-0833, 2021). A site's number counts its element's sites in the structure's order."], "caution": "Some of these results are doubtful; see the notes after them.", "values": {"sites": {"La1": {"Vzz_1e21_V_per_m2": -2.59, "asymmetry": 0.0, "isotope": "139La", "quadrupole_coupling_size_MHz": 12.9, "highest_NQR_line_MHz": 2.76}, "La2": {"Vzz_1e21_V_per_m2": -9.13, "asymmetry": 0.0, "isotope": "139La", "quadrupole_coupling_size_MHz": 45.5, "highest_NQR_line_MHz": 9.75}, "Ni1": {"Vzz_1e21_V_per_m2": 0.31, "asymmetry": 0.0, "isotope": "61Ni", "quadrupole_coupling_size_MHz": 1.22, "highest_NQR_line_MHz": 0.61}, "Ni2": {"Vzz_1e21_V_per_m2": 1.61, "asymmetry": 0.32, "isotope": "61Ni", "quadrupole_coupling_size_MHz": 6.31, "highest_NQR_line_MHz": 3.21}, "Ni3": {"Vzz_1e21_V_per_m2": 1.52, "asymmetry": 0.24, "isotope": "61Ni", "quadrupole_coupling_size_MHz": 5.94, "highest_NQR_line_MHz": 3.0}, "Ga1": {"Vzz_1e21_V_per_m2": 1.91, "asymmetry": 0.35, "Vzz_axis": "at right angles to c", "isotope": "69Ga", "quadrupole_coupling_size_MHz": 7.91, "highest_NQR_line_MHz": 4.03}, "Ga2": {"Vzz_1e21_V_per_m2": -4.94, "asymmetry": 0.92, "Vzz_axis": "at right angles to c", "isotope": "69Ga", "quadrupole_coupling_size_MHz": 20.4, "highest_NQR_line_MHz": 11.6}, "Ga3": {"Vzz_1e21_V_per_m2": -4.82, "asymmetry": 0.79, "Vzz_axis": "at right angles to c (towards a neighbouring Ga)", "isotope": "69Ga", "quadrupole_coupling_size_MHz": 19.9, "highest_NQR_line_MHz": 11.0}, "Ga4": {"Vzz_1e21_V_per_m2": -4.34, "asymmetry": 0.77, "Vzz_axis": "along c", "isotope": "69Ga", "quadrupole_coupling_size_MHz": 17.9, "highest_NQR_line_MHz": 9.82}}}, "structure": {"cell": {"a": 9.555, "c": 4.06}, "sites": [["La", "1a", 0, 0, 0], ["La", "1d", "1/3", "2/3", 0.5], ["Ni", "1e", "2/3", "1/3", 0], ["Ni", "3j", 0.0116, 0.4519, 0], ["Ni", "3k", 0.2518, 0.2466, 0.5], ["Ga", "3j", 0.1493, 0.7591, 0], ["Ga", "3j", 0.3789, 0.2107, 0], ["Ga", "3k", 0.0159, 0.2764, 0.5], ["Ga", "3k", 0.5468, 0.4192, 0.5]], "relaxed_in": "r²SCAN", "starting_structure": "a guess, made by putting other elements into a known structure and scaling its cell"}, "ground_state": {"method": "r²SCAN", "program": "our DFT code", "energy_above_hull_meV_per_atom": 57, "magnetic_order": "none"}, "notes_on_the_results": {"notes": ["By Löwdin's projections, Ga2's p orbital along the axis of Vzz holds 0.83 electrons, and the two across it 0.74 each on average; Ga3's p orbital along the axis of Vzz holds 0.86 electrons, and the two across it 0.74 each on average; Ga4's p orbital along the axis of Vzz holds 0.81 electrons, and the two across it 0.70 each on average. These counts move charge from anions to cations, so they compare only between sites with like neighbours, and to about 0.03 electron. In our tests an imbalance of under 0.2 electron followed the gradient poorly.", "The gradient at Ni1, Ni2 and Ni3 is less sure than the known error says. In our repeats of gradients over 0.3 × 10²¹ V/m² that passed our other checks, our DFT code's and VASP's sizes differed by over a quarter at 17 of 48 sites of Ni and 12 of 44 of Ir, against 4% of all others.", "At La1, La2, Ni1, Ni2 and Ni3, a coarser mesh of k-points may change the gradient by up to a quarter, or by 0.04 × 10²¹ V/m² where it is small.", "Where the asymmetry is near 1, Vzz's sign and axis say little."]}, "run_times": {"this_property": ["Our DFT code, r²SCAN single point with electric field gradients, 2 runs (21 atoms): 37 s (324 k-points) and 74 s (784 k-points) on 16 vCPUs (Intel Xeon).", "Our DFT code, r²SCAN single point (21 atoms, 324 k-points): 65 s on 16 vCPUs (Intel Xeon).", "Together these used 47 vCPU-minutes."]}}